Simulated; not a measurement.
{"formula": "TaNbCo2Sn2", "space_group": "Pm", "property": "electric field gradients and quadrupole couplings", "method": {"name": "r²SCAN", "program": "dft", "known_error": "In our tests on 74 crystals, 83 quadrupole couplings of various elements lay typically 10% from the measured ones, and within 25% four times in five, though small ones can be far off."}, "notes": ["The gradients are for atoms at rest. Vzz is the tensor's principal value of largest size. A coupling is the size of eQVzz/h, for the isotope's tabulated quadrupole moment Q (Stone, IAEA, INDC(NDS)-0833, 2021). A site's number counts its element's sites in the structure's order.", "Spin–orbit coupling is left out, which can move the gradients at and beside Ta and Sn. In our tests it moved some heavy elements' by next to nothing, and Bi's in Bi₂Se₃ by over half.", "The remaining notes are on the crystal's structure and ground state.", "In an intermetallic compound, boride, carbide or silicide of a transition metal, the gap in r²SCAN can be too wide as well as too narrow."], "caution": "Some of these results are doubtful; see the notes after them.", "values": {"sites": {"Ta1": {"Vzz_1e21_V_per_m2": 0.125, "asymmetry": 0.05, "isotope": "181Ta", "quadrupole_coupling_size_MHz": 9.58, "highest_NQR_line_MHz": 2.05}, "Ta2": {"Vzz_1e21_V_per_m2": 0.37, "asymmetry": 0.29, "isotope": "181Ta", "quadrupole_coupling_size_MHz": 28.1, "highest_NQR_line_MHz": 5.96}, "Ta3": {"Vzz_1e21_V_per_m2": 0.155, "asymmetry": 0.7, "isotope": "181Ta", "quadrupole_coupling_size_MHz": 11.9, "highest_NQR_line_MHz": 2.42}, "Ta4": {"Vzz_1e21_V_per_m2": 0.148, "asymmetry": 0.99, "isotope": "181Ta", "quadrupole_coupling_size_MHz": 11.3, "highest_NQR_line_MHz": 2.17}, "Nb1": {"Vzz_1e21_V_per_m2": 0.072, "asymmetry": 0.72, "Vzz_axis": "at 39° to its shortest bond (to Co)", "isotope": "93Nb", "quadrupole_coupling_size_MHz": 0.559, "highest_NQR_line_MHz": 0.089}, "Nb2": {"Vzz_1e21_V_per_m2": -0.129, "asymmetry": 0.29, "Vzz_axis": "at 40° to its shortest bond (to Co)", "isotope": "93Nb", "quadrupole_coupling_size_MHz": 0.996, "highest_NQR_line_MHz": 0.165}, "Nb3": {"Vzz_1e21_V_per_m2": -0.057, "asymmetry": 0.29, "Vzz_axis": "along c", "isotope": "93Nb", "quadrupole_coupling_size_MHz": 0.442, "highest_NQR_line_MHz": 0.073}, "Nb4": {"Vzz_1e21_V_per_m2": -0.051, "asymmetry": 0.38, "Vzz_axis": "at 15° to its shortest bond (to Co)", "isotope": "93Nb", "quadrupole_coupling_size_MHz": 0.396, "highest_NQR_line_MHz": 0.065}, "Co1": {"Vzz_1e21_V_per_m2": 0.3, "asymmetry": 0.24, "isotope": "59Co", "quadrupole_coupling_size_MHz": 3.05, "highest_NQR_line_MHz": 0.65}, "Co2": {"Vzz_1e21_V_per_m2": -0.22, "asymmetry": 0.6, "isotope": "59Co", "quadrupole_coupling_size_MHz": 2.23, "highest_NQR_line_MHz": 0.46}, "Co3": {"Vzz_1e21_V_per_m2": -0.029, "asymmetry": 0.24, "isotope": "59Co", "quadrupole_coupling_size_MHz": 0.292, "highest_NQR_line_MHz": 0.062}, "Co4": {"Vzz_1e21_V_per_m2": -0.23, "asymmetry": 0.04, "isotope": "59Co", "quadrupole_coupling_size_MHz": 2.38, "highest_NQR_line_MHz": 0.511}, "Co5": {"Vzz_1e21_V_per_m2": -0.26, "asymmetry": 0.66, "isotope": "59Co", "quadrupole_coupling_size_MHz": 2.69, "highest_NQR_line_MHz": 0.55}, "Co6": {"Vzz_1e21_V_per_m2": 0.24, "asymmetry": 0.38, "isotope": "59Co", "quadrupole_coupling_size_MHz": 2.41, "highest_NQR_line_MHz": 0.509}, "Co7": {"Vzz_1e21_V_per_m2": 0.23, "asymmetry": 0.68, "isotope": "59Co", "quadrupole_coupling_size_MHz": 2.32, "highest_NQR_line_MHz": 0.472}, "Co8": {"Vzz_1e21_V_per_m2": -0.194, "asymmetry": 0.21, "isotope": "59Co", "quadrupole_coupling_size_MHz": 1.97, "highest_NQR_line_MHz": 0.42}, "Sn1": {"Vzz_1e21_V_per_m2": 0.32, "asymmetry": 0.09}, "Sn2": {"Vzz_1e21_V_per_m2": 0.59, "asymmetry": 0.46}, "Sn3": {"Vzz_1e21_V_per_m2": -0.45, "asymmetry": 0.01}, "Sn4": {"Vzz_1e21_V_per_m2": -0.65, "asymmetry": 0.2}, "Sn5": {"Vzz_1e21_V_per_m2": -0.54, "asymmetry": 0.67}, "Sn6": {"Vzz_1e21_V_per_m2": -0.32, "asymmetry": 0.1}, "Sn7": {"Vzz_1e21_V_per_m2": -0.66, "asymmetry": 0.24}, "Sn8": {"Vzz_1e21_V_per_m2": 0.43, "asymmetry": 0.08}}}, "structure": {"cell": {"a": 8.379, "b": 4.19, "c": 12.569, "beta": 109.47}, "sites": [["Ta", "1a", 0, 0, 0], ["Ta", "1a", 0.2498, 0, 0.4998], ["Ta", "1a", 0.4998, 0, -0.0001], ["Ta", "1b", 0.6249, 0.5, 0.7498], ["Nb", "1a", 0.75, 0, 0.4999], ["Nb", "1b", 0.1249, 0.5, 0.7499], ["Nb", "1b", 0.3751, 0.5, 0.25], ["Nb", "1b", 0.8748, 0.5, 0.2499], ["Co", "1a", 0.1877, 0, 0.8754], ["Co", "1a", 0.437, 0, 0.3752], ["Co", "1a", 0.6873, 0, 0.8749], ["Co", "1a", 0.9381, 0, 0.3751], ["Co", "1b", 0.062, 0.5, 0.1243], ["Co", "1b", 0.3129, 0.5, 0.6248], ["Co", "1b", 0.5622, 0.5, 0.1243], ["Co", "1b", 0.812, 0.5, 0.6252], ["Sn", "1a", 0.1248, 0, 0.2497], ["Sn", "1a", 0.3753, 0, 0.7499], ["Sn", "1a", 0.6248, 0, 0.2497], ["Sn", "1a", 0.8748, 0, 0.7503], ["Sn", "1b", 0.0004, 0.5, 0.5001], ["Sn", "1b", 0.2499, 0.5, 0.9999], ["Sn", "1b", 0.4997, 0.5, 0.5001], ["Sn", "1b", 0.7497, 0.5, 0.9995]], "relaxed_in": "r²SCAN", "starting_structure": "a calculated one from the Open Quantum Materials Database"}, "ground_state": {"method": "r²SCAN", "program": "dft", "energy_above_hull_meV_per_atom": 0, "magnetic_order": "none"}, "notes_on_the_results": {"notes": ["By Löwdin's projections, Nb1's d orbitals hold 4.30 electrons, and dxy + dx²−y² − (dxz + dyz)/2 − dz² is 0.00, with z along the axis of Vzz; Nb2's d orbitals hold 4.30 electrons, and dxy + dx²−y² − (dxz + dyz)/2 − dz² is 0.00, with z along the axis of Vzz; Nb3's d orbitals hold 4.30 electrons, and dxy + dx²−y² − (dxz + dyz)/2 − dz² is 0.00, with z along the axis of Vzz. These counts move charge from anions to cations, so they compare only between sites with like neighbours, and to about 0.03 electron. A positive imbalance makes Vzz more positive, but uneven p orbitals, which aren't counted, often outweigh it.", "Where the asymmetry is near 1, Vzz's sign and axis say little."]}, "run_times": {"this_property": ["r²SCAN single point with electric field gradients (24 atoms, 120 k-points): 84 s on 16 vCPUs (AMD EPYC).", "r²SCAN single point (24 atoms, 120 k-points): 1.9 min on 16 vCPUs (AMD EPYC).", "Together these used 52 vCPU-minutes."]}}